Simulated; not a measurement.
{"formula": "BaAu2SnS4", "space_group": "C222_1", "property": "Mössbauer parameters", "of": {"nucleus": "119Sn"}, "method": {"name": "r²SCAN+rVV10", "program": "dft", "known_error": "In our tests its isomer shifts missed 27 measured ones by 0.12 mm/s on average, and its splittings were typically a quarter off, and too large for tin(II)."}, "notes": ["The parameters are for atoms at rest. The splitting has the sign of eQVzz, for the excited nucleus's tabulated quadrupole moment Q of −132 mb (Stone, IAEA, INDC(NDS)-0833, 2021).", "The isomer shift is against CaSnO₃ or SnO₂, from the density at the nucleus by a straight line that is fitted to measured shifts. How well it ranks similar crystals hasn't been tested.", "Spin–orbit coupling is left out, which can move the gradients at and beside Au and Sn. In our tests it moved some heavy elements' by next to nothing, and Bi's in Bi₂Se₃ by over half."], "caution": "The crystal's structure or ground state is in some doubt; see the notes after the results.", "structure": {"cell": {"a": 6.709, "b": 10.987, "c": 10.957}, "sites": [["Ba", "4b", 0, 0.2201, 0.25], ["Au", "8c", 0.003, 0.0932, 0.5971], ["Sn", "4a", 0.4988, 0, 0], ["S", "8c", 0.2152, 0.3222, 0.0055], ["S", "8c", 0.2137, 0.4884, 0.3201]], "relaxed_in": "r²SCAN+rVV10", "starting_structure": "a calculated one from the Open Quantum Materials Database"}, "values": {"sites": {"Sn": {"isomer_shift_mm_per_s": 1.53, "quadrupole_splitting_mm_per_s": -0.21, "Vzz_1e21_V_per_m2": 2.48, "asymmetry": 0.19, "Vzz_axis": "at 51° to its shortest bond (to S)"}}}, "ground_state": {"method": "r²SCAN+rVV10", "program": "dft", "energy_above_hull_meV_per_atom": 0, "magnetic_order": "none"}, "notes_on_the_results": {"notes": ["By Löwdin's projections, Sn's valence shell holds 1.22 s and 1.96 p electrons, of which the p orbital along the axis of Vzz holds 0.64 electrons, and the two across it 0.66 each on average. These counts move charge from anions to cations, so they compare only between sites with like neighbours, and to about 0.03 electron. So small an imbalance says little about the gradient. In a few test crystals an s electron was worth about +3.6 mm/s of shift, and a p electron −0.4.", "The remaining notes are on the crystal's structure and ground state.", "At its size, the gap in r²SCAN+rVV10 is typically 20 to 40% too narrow, by our tests, and can be under half the real one."]}, "run_times": {"this_property": ["r²SCAN+rVV10 single point with electric field gradients (16 atoms, 108 k-points): 14 s on 16 vCPUs (Intel Xeon).", "r²SCAN+rVV10 single point (16 atoms, 108 k-points): 16 s on 16 vCPUs (AMD EPYC).", "Together these used 8.0 vCPU-minutes."]}}